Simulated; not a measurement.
{"series": "Wet etching by H₂SO₅, as an oxidant, with 3 further water molecules: Si(SiH₃)–H, with H or OH on the centre", "what_changes": "the number of OH groups on the centre", "about": "These values are gathered from the members' own records, and the series may have further members that aren't given here. A pair of members is compared in the methods that have both. The methods disagree on it if two put it in opposite orders, each by more than any stated margin, and it's otherwise too close to tell if one is within that margin. Signs are counted likewise. A percentage is null where the mean size is within the margin. Agreement between methods doesn't show that they're right.", "quantities": [{"quantity": "the free-energy barrier at 25 °C, in kJ/mol, as the largest rise from the separate reactants, their complex or an intermediate", "methods_and_checks": ["Each cluster is a free molecule, whose name gives the bond that breaks after a dash, or as atoms 1 and 2 of its SMILES, and one step's rate isn't a film's etch rate. The functionals' values are def2-TZVPD single points by PySCF 2.15.1, in SMD water unless another continuum is named, on B3LYP-D4's structures, which a learned potential proposed, and with B3LYP-D4's vibrations. Any CCSD(T) is Psi4 1.11's DLPNO, with MP2's correction to the basis limit and ωB97M-V's solvation. The separate reactants are the cluster alone, and the etchant with its waters, each at 1 mol/L but for water, which is pure. Every method's barrier is along the path whose top is the lowest found by ωB97M-V, though it may start from a minimum beside that path, and every method's highest free energy is on that same path, which needn't be the lowest by the other methods. These calculations missed their check against measurements. ωB97M-V's barriers are 13 kJ/mol (17%) off on average for molecules in water, and order 49 of 53 clearly different pairs rightly, but its differences are about as far off as the measured ones are large. Against films' etch rates it's 27 kJ/mol (30%) off for Si, Ge and their compounds, and 44 (54%) too low for metals' oxides. It orders only 24 of 35 clear pairs of films rightly, and wrongly makes nitride faster than silica in dilute HF, and Ge slower than Si in H₂O₂.", "In our oxidations by peroxides, ωB97M-V is on average 14 kJ/mol (about 12% of the barrier) above CCSD(T) at 100 highest saddles whose O–O is over 1.7 Å, by up to 49, but on average level with it at 292 shorter ones. So a barrier with a long O–O is probably too high, and its choice between two mechanisms with unlike O–O lengths is unreliable.", "The products' complex is the lowest oxidised form that was found, which may lie further steps beyond the last saddle.", "The etchant's parts start together, and the cost of bringing them together from a dilute bath is left out."], "members": [{"member": "SiH₂(SiH₃)–H", "note": "Oxidation in one step. Its zero leaves out the coming together of HSO₅⁻ and H₃O⁺ from a dilute bath, whose free energy is +20 kJ/mol by ωB97M-V at 1 mol/L, from three waters round each. Its record lists a doubt.", "ωB97M-V": 143.1, "PBE0-D3(BJ)": 112.0, "r²SCAN-D4": 77.5, "LC-ωPBE-D3(BJ)": 161.7, "CCSD(T)": 114.5, "ωB97M-V in C-PCM": 144.7}, {"member": "Si(SiH₃)(OH)₂–H", "note": "Oxidation in several steps. Its zero leaves out the coming together of HSO₅⁻ and H₃O⁺ from a dilute bath, whose free energy is +20 kJ/mol by ωB97M-V at 1 mol/L, from three waters round each.", "ωB97M-V": 96.8, "PBE0-D3(BJ)": 74.3, "LC-ωPBE-D3(BJ)": 107.8, "ωB97M-V in C-PCM": 97.6}]}, {"quantity": "the path's highest free energy above the separate reactants at 25 °C, in kJ/mol", "methods_and_checks": ["Each cluster is a free molecule, whose name gives the bond that breaks after a dash, or as atoms 1 and 2 of its SMILES, and one step's rate isn't a film's etch rate. The functionals' values are def2-TZVPD single points by PySCF 2.15.1, in SMD water unless another continuum is named, on B3LYP-D4's structures, which a learned potential proposed, and with B3LYP-D4's vibrations. Any CCSD(T) is Psi4 1.11's DLPNO, with MP2's correction to the basis limit and ωB97M-V's solvation. The separate reactants are the cluster alone, and the etchant with its waters, each at 1 mol/L but for water, which is pure. Every method's barrier is along the path whose top is the lowest found by ωB97M-V, though it may start from a minimum beside that path, and every method's highest free energy is on that same path, which needn't be the lowest by the other methods. These calculations missed their check against measurements. ωB97M-V's barriers are 13 kJ/mol (17%) off on average for molecules in water, and order 49 of 53 clearly different pairs rightly, but its differences are about as far off as the measured ones are large. Against films' etch rates it's 27 kJ/mol (30%) off for Si, Ge and their compounds, and 44 (54%) too low for metals' oxides. It orders only 24 of 35 clear pairs of films rightly, and wrongly makes nitride faster than silica in dilute HF, and Ge slower than Si in H₂O₂.", "In our oxidations by peroxides, ωB97M-V is on average 14 kJ/mol (about 12% of the barrier) above CCSD(T) at 100 highest saddles whose O–O is over 1.7 Å, by up to 49, but on average level with it at 292 shorter ones. So a barrier with a long O–O is probably too high, and its choice between two mechanisms with unlike O–O lengths is unreliable.", "The products' complex is the lowest oxidised form that was found, which may lie further steps beyond the last saddle.", "The etchant's parts start together, and the cost of bringing them together from a dilute bath is left out."], "members": [{"member": "SiH₂(SiH₃)–H", "ωB97M-V": 143.1, "PBE0-D3(BJ)": 112.0, "r²SCAN-D4": 77.5, "LC-ωPBE-D3(BJ)": 161.7, "CCSD(T)": 114.5, "ωB97M-V in C-PCM": 144.7}, {"member": "Si(SiH₃)(OH)₂–H", "ωB97M-V": 96.8, "PBE0-D3(BJ)": 74.3, "LC-ωPBE-D3(BJ)": 107.8, "ωB97M-V in C-PCM": 97.6}]}, {"quantity": "the free energy of the whole reaction with the neutral reagent, between separate molecules with no explicit water at 25 °C, in kJ/mol", "methods_and_checks": ["Each cluster is a free molecule, whose name gives the bond that breaks after a dash, or as atoms 1 and 2 of its SMILES, and one step's rate isn't a film's etch rate. The functionals' values are def2-TZVPD single points by PySCF 2.15.1, in SMD water unless another continuum is named, on B3LYP-D4's structures, which a learned potential proposed, and with B3LYP-D4's vibrations. Any CCSD(T) is Psi4 1.11's DLPNO, with MP2's correction to the basis limit and ωB97M-V's solvation. The separate reactants are the cluster alone, and the etchant with its waters, each at 1 mol/L but for water, which is pure.", "Against eight measured equilibria, ωB97M-V's net reactions are 28 kJ/mol (109%) too favourable for the four in which HF replaces a borate's OH, and 6 (47%) off on average for the rest."], "members": [{"member": "SiH₂(SiH₃)–H", "ωB97M-V": -428.3, "PBE0-D3(BJ)": -421.3, "r²SCAN-D4": -415.6, "LC-ωPBE-D3(BJ)": -432.3, "CCSD(T)": -437.6, "ωB97M-V in C-PCM": -424.9}, {"member": "Si(SiH₃)(OH)₂–H", "ωB97M-V": -470.8, "PBE0-D3(BJ)": -464.7, "r²SCAN-D4": -462.1, "LC-ωPBE-D3(BJ)": -474.5, "CCSD(T)": -479.7, "ωB97M-V in C-PCM": -467.3}], "agreement": {"margin": 4.0, "all methods": {"on_each_member's_sign": {"agree": 2, "disagree": 0}, "on_each_pair's_order": {"agree": 1, "disagree": 0}}, "PBE0-D3(BJ) against ωB97M-V": {"on_each_member's_sign": {"agree": 2, "disagree": 0}, "on_each_pair's_order": {"agree": 1, "disagree": 0}, "mean_difference": 6.55, "mean_absolute_difference_as_percent_of_the_mean_size": 1.5, "mean_absolute_difference_in_changes_between_members_as_percent_of_their_mean_size": 2.1}, "r²SCAN-D4 against ωB97M-V": {"on_each_member's_sign": {"agree": 2, "disagree": 0}, "on_each_pair's_order": {"agree": 1, "disagree": 0}, "mean_difference": 10.7, "mean_absolute_difference_as_percent_of_the_mean_size": 2.4, "mean_absolute_difference_in_changes_between_members_as_percent_of_their_mean_size": 9.4}, "LC-ωPBE-D3(BJ) against ωB97M-V": {"on_each_member's_sign": {"agree": 2, "disagree": 0}, "on_each_pair's_order": {"agree": 1, "disagree": 0}, "mean_difference": -3.85, "mean_absolute_difference_as_percent_of_the_mean_size": 0.9, "mean_absolute_difference_in_changes_between_members_as_percent_of_their_mean_size": 0.7}, "CCSD(T) against ωB97M-V": {"on_each_member's_sign": {"agree": 2, "disagree": 0}, "on_each_pair's_order": {"agree": 1, "disagree": 0}, "mean_difference": -9.1, "mean_absolute_difference_as_percent_of_the_mean_size": 2.0, "mean_absolute_difference_in_changes_between_members_as_percent_of_their_mean_size": 0.9}, "ωB97M-V in C-PCM against ωB97M-V": {"on_each_member's_sign": {"agree": 2, "disagree": 0}, "on_each_pair's_order": {"agree": 1, "disagree": 0}, "mean_difference": 3.45, "mean_absolute_difference_as_percent_of_the_mean_size": 0.8, "mean_absolute_difference_in_changes_between_members_as_percent_of_their_mean_size": 0.2}}}]}